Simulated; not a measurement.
{"film": "amorphous InGaZnO₄ of low density (5.24 g/cm³)", "defect": "one added H", "method": "Plane-wave PAW DFT in VASP 6.6.1, with the potentials In_d, Ga_d_GW, Zn, O and H, at 450 eV, in a periodic amorphous cell of about 72 metal atoms, made self-consistent at the one k-point (¼, ¼, ¼). Each run begins with a rough one in PBEsol, which in a charged cell gives a BRMIX warning, as it starts from neutral atoms. Every run is a single point at a structure that r²SCAN relaxed in our DFT code, in a cell that a learned potential had quenched. A defect's structure is a minimum from a search about one site. It needn't be the lowest there, nor its charge the stable one. The cell has one defect for about 100 O, and a uniform background cancels any charge. Its O are matched to the perfect film's by the least movement, which also names any vacant site, and a distance from the defect is from the nearest of that site and its H. r²SCAN and LAK are meta-GGAs, and HSE06 is a screened hybrid. A quadrupole coupling, as NMR sees it, is C_Q = eQV_zz/h, where V_zz is the largest principal value in size of the electric field gradient at the nucleus, with the atoms at rest and no spin. η is that tensor's asymmetry, from 0 to 1, and near 1 the sign of C_Q means little. Q is 2.85783 for ²H, −25.58 for ¹⁷O, 772 for ¹¹⁵In, 107 for ⁷¹Ga and 122 for ⁶⁷Zn, in mb (Pyykkö, Mol. Phys. 116, 1328, 2018), the last good to 8%. The cores are frozen, so their polarisation is left out. The atoms described are any H, any hydroxyl's O, the nearest metal to any H on metal and, where electrons are trapped, the nearby metal or pair of metals whose spheres gain most s electrons in r²SCAN. Beside an H, those must also match the metals that hold the electrons in our DFT code. If that leaves no O or no metal, the most changed one is added, which is that within 4 Å whose 1s level the defect moves most, up or down. In, Ga and Zn count as bonded to O within 2.65, 2.35 and 2.5 Å, and to H within 2.45, 2.2 and 2.25, and H to O within 1.3.", "film's_making": "The film is modelled by 8 cubic, periodic and stoichiometric cells of 168 atoms, with no surface and no hydrogen of their own. A learned potential cooled each from a melt, at 10 K/ps from 1,900 to 700 K, in a swollen box that it then released, which left it less dense, with wider voids. r²SCAN relaxed the cells to zero pressure, though a cube keeps a shear stress of about 1 GPa, and aged them: it put a vacancy (neutral, and +2) or a proton at each O, or a hydride beside each metal atom, relaxed, undid that and relaxed again, and kept any form that was over 0.04 eV lower with no O–O or metal–metal bond. A wider search can still find lower ones. A sputtered or ALD film isn't made so, and its structure may differ.", "known_errors": "Against PySCF's r²SCAN with all electrons in 11 small molecules, the gradients at In, Ga and Zn were on average 10 to 12% too small with the usual potentials, and 2 to 4% with semicore ones, which free the next s and p shells. With either they were about 4% too small at O, and 3% too large at H. In four cells of amorphous InGaZnO₄, semicore potentials raised In's by 10%, Ga's by 9% and Zn's by 4%. No value here is corrected for that. In five defects' cells with the usual potentials, a cutoff of 600 eV or four k-points moved an element's in r²SCAN by under 1% on average. No larger cell was tried, and no second code has repeated a film.", "lab_check": "Against seven measured couplings of Zn, Ga and O in crystalline oxides and hydroxides, r²SCAN's median miss was 20%, which misses our bar of 15%, LAK's 20% and HSE06's 18%. r²SCAN's were 20 to 26% too small at three Ga, 43% at the one Zn, and up to 17% too large at three O. With semicore potentials, which we tried afterwards, its median miss was 18%. We found none at In or H, or in a film.", "series": "Quadrupole couplings: added H atoms in amorphous InGaZnO₄ of low density (5.24 g/cm³)", "cell": {"name": "cell 4, site 157", "atoms_with_no_defect": "In24 Ga24 Zn24 O96", "side_Å": 13.5, "film's_density_g/cm³": 5.24}, "charge": "+1", "hydrogen_is": "a hydroxyl", "atoms_within_4_Å_of_the_defect_or_described_below,_by_their_numbers_in_this_cell,_xyz_in_Å": "H 168: 0.00 0.00 0.00; O 88: -0.39 0.16 0.87; Zn 55: -2.32 -0.05 0.58; O 89: 1.57 -1.85 0.54; In 21: 1.19 -0.63 2.19; Zn 52: -0.53 2.31 1.11; O 156: 1.96 0.36 -1.71; Zn 50: 2.22 1.66 -0.35; O 74: -0.20 -1.31 -2.47; In 18: 1.57 -1.99 -1.50; O 163: -2.26 1.91 0.25; O 83: 2.35 1.00 1.58; O 159: -0.66 1.86 -2.48; O 157: -2.83 -0.51 -1.42; O 137: 0.73 3.14 -0.05; Zn 64: -2.36 1.46 -1.78; In 3: 0.31 0.42 -3.46; Ga 36: -1.98 -1.71 -2.54; O 167: 0.22 0.14 3.87", "nuclei": [{"nucleus": "²H of atom 168", "is": "a hydroxyl's H", "neighbours_(and_how_many_O_each_metal_has)": "nearest O at 0.970 and 2.48 Å; its O has Zn at 1.97 Å (4 O), Zn at 2.17 Å (4 O), In at 2.20 Å (5 O)", "C_Q_MHz": {"r²SCAN": 0.289, "LAK": 0.29, "HSE06": 0.29}, "η": {"r²SCAN": 0.04, "LAK": 0.04, "HSE06": 0.04}}, {"nucleus": "¹⁷O of atom 88", "is": "a hydroxyl's O", "neighbours_(and_how_many_O_each_metal_has)": "Zn at 1.97 Å (4 O), Zn at 2.17 Å (4 O), In at 2.20 Å (5 O); H at 0.970 Å", "from_the_defect_Å": 0.97, "in_the_perfect_film": "Zn at 1.85 Å (4 O), Zn at 1.96 Å (4 O), In at 2.04 Å (5 O)", "moved_from_there_Å": 0.17, "in_the_perfect_film_in_r²SCAN": {"C_Q_MHz": 4.35, "η": 0.41}, "C_Q_MHz": {"r²SCAN": -6.39, "LAK": -6.71, "HSE06": -6.37}, "η": {"r²SCAN": 0.47, "LAK": 0.4, "HSE06": 0.48}}, {"nucleus": "⁶⁷Zn of atom 52", "is": "the most changed metal within 4 Å", "neighbours": "O at 1.91, 1.96, 1.97 and 2.17 Å; nearest metal Zn at 3.02 Å", "from_the_defect_Å": 2.62, "in_the_perfect_film": "O at 1.96, 1.96, 2.01 and 2.02 Å; nearest metal Zn at 2.89 Å", "moved_from_there_Å": 0.19, "in_the_perfect_film_in_r²SCAN": {"C_Q_MHz": 14.0, "η": 0.9}, "C_Q_MHz": {"r²SCAN": 28.7, "LAK": 29.4, "HSE06": 29.2}, "η": {"r²SCAN": 0.26, "LAK": 0.25, "HSE06": 0.27}}], "other_atoms_within_4_Å": {"columns": "the atom (and its neighbours), its distance from the defect in Å, C_Q in MHz in the perfect film in r²SCAN, the same here in r²SCAN, LAK and HSE06, and η here in r²SCAN", "rows": ["Zn 55 (4 O) 2.40 -33.5 -27.9 -28.1 -29.2 0.47", "O 89 (In3) 2.48 4.72 4.94 4.28 5.28 0.55", "In 21 (5 O) 2.57 213 246 243 260 0.25", "O 156 (In2GaZn) 2.63 2.97 3.26 3.10 3.34 0.41", "Zn 50 (4 O) 2.80 -18.4 -22.1 -22.5 -23.0 0.65", "O 74 (In2Ga) 2.80 5.65 5.54 5.10 5.83 0.44", "In 18 (5 O) 2.95 147 125 122 130 0.36", "O 163 (GaZn3) 2.97 -2.92 -2.51 -2.36 -2.63 0.91", "O 83 (InGaZn) 3.00 4.73 4.90 4.46 5.13 0.29", "O 159 (InZn2) 3.17 4.98 5.21 4.81 5.44 0.30", "O 157 (GaZn3) 3.21 3.30 3.40 3.06 3.55 0.81", "O 137 (InZn3) 3.22 2.26 1.91 1.72 2.02 0.88", "Zn 64 (4 O) 3.29 16.1 20.7 21.0 21.4 0.22", "In 3 (5 O) 3.50 -220 -213 -212 -227 0.99", "Ga 36 (4 O) 3.65 16.8 16.0 16.0 16.6 0.73", "O 167 (In2Ga) 3.88 5.32 5.68 5.29 5.91 0.37"]}, "run_times": ["r²SCAN ground state, with core levels and field gradients, in VASP, 2 runs (168 to 169 atoms): 655 to 717 s each on 16 vCPUs (AMD EPYC).", "LAK ground state, with core levels and field gradients, in VASP (169 atoms): 928 s on 16 vCPUs (AMD EPYC).", "HSE06 ground state, with core levels and field gradients, in VASP (169 atoms): 3,483 s on 16 vCPUs (AMD EPYC)."]}